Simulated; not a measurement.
{"formula": "Cs2RuO4", "space_group": "Pnma", "property": "lattice thermal conductivity", "of": {"temperature_K": 600}, "method": {"name": "the phonons' Boltzmann equation with three-phonon, four-phonon and isotope scattering but none by spins, and wave-like tunnelling between branches, on forces from r²SCAN", "program": "The DFT code, phono3py 4.13 and FourPhonon 1.3, with our own scripts for the force constants", "known_error": "In our tests near 300 K, some in PBEsol, crystals that were too anharmonic for this method or had imaginary modes came out at 0.3 to 4 times the measured value."}, "notes": ["The crystal is taken as perfectly ordered, and any mixing of its elements on one kind of site, as in a solid solution, would usually lower the conductivity, and greatly if their masses differ widely.", "An element's sites are numbered in the order in which the structure lists them.", "Wavevectors q are in the reciprocal axes of the conventional cell.", "The remaining notes are on the crystal's structure and ground state.", "r²SCAN can choose the wrong magnetic order, or give one to a crystal that really has none."], "caution": "Some of these results are doubtful; see the notes after them.", "values": {"conductivity_W_per_m_K": null}, "structure": {"cell": {"a": 8.529, "b": 6.462, "c": 11.503}, "sites": [["Cs", "4c", 0.0105, 0.25, 0.2033], ["Cs", "4c", 0.3351, 0.25, 0.914], ["Ru", "4c", 0.2749, 0.25, 0.5787], ["O", "4c", 0.2029, 0.25, 0.4334], ["O", "4c", 0.4815, 0.25, 0.5826], ["O", "8d", 0.1986, 0.0261, 0.6477]], "relaxed_in": "r²SCAN", "starting_structure": "a calculated one from the Materials Project"}, "ground_state": {"method": "r²SCAN", "program": "dft", "energy_above_hull_meV_per_atom": 0, "magnetic_order": "antiferromagnetic"}, "notes_on_the_results": {"notes": ["The conductivity isn't settled, since in displacements as large as thermal motion's at 600 K the cubic forces are 30.8% of the harmonic ones, and we trust force constants of the lattice at rest only up to 30%. The fitted force constants give no imaginary phonon.", "Its phonons' widths are on average 70.7% of their frequencies, counting none as over 100%, where we trust this perturbation theory only up to 8%. Without four-phonon scattering, whose calculated rates are unsure once they are so high, the mean width would be 10.0%. The solution itself came to 0.53 W/(m K), as a mean over directions. That and the figures below may be far off, and count as no values. In our tests, crystals that were too anharmonic mostly came out at 0.4 to 0.9 times their measured conductivities, but CuI at 4 times. The force constants were fitted to the forces in 26 randomly displaced supercells, with Born charges found by perturbation theory with PBEsol+U, on the crystal as relaxed in that, with a U of 3.5 eV on Ru.", "By direction, the solution came to 0.57 W/(m K) along a, 0.54 along b and 0.48 along c.", "The forces are those of the antiferromagnetic state that was calculated, at 0 K. Its spins then have less symmetry than the crystal, so the fit averages the force constants over their domains, and misses the harmonic forces by 0.6%. Heat that the spins carry is left out, and so is their scattering of phonons. That scattering would lower the lattice's part, above all where the spins are disordered. In our test at 300 K, MnF₂, MnO and MnTe, and NiO and Fe₂O₃ with a U, came out at 0.7 to 1.4 times their measured conductivities, but Cr₂O₃ at 3.4 times.", "The heat capacity is 1.72 MJ/(m³ K). In displacements as large as classical thermal motion's, the cubic forces are 31% of the harmonic ones. The strongest bonds set that figure, which says little of a loosely held atom. Over all the modes, most of which carry little heat, the phonons' widths are on average 70.7% of their frequencies, and would be 10.0% without four-phonon scattering. Four-phonon collisions make 65% of the scattering of those that carry the heat.", "Half of the heat is carried by phonons below 18 cm⁻¹, and nine tenths below 66, in a spectrum that reaches 846 and whose widest gap runs from 274 to 759. Half is carried by free paths of over 0.63 nm, in modes that hold 0.40% of the heat capacity. Half is carried by phonons that are faster than 1.4 km/s, and half by those that live longer than 0.48 ps. These medians follow whichever modes still carry the heat, so more scattering can raise them.", "By frequency, in steps of 25 cm⁻¹ from zero, the shares of the heat are 58, 24, 9, 1, 1, 0, 0, 0, 0 and 2%, with 5% above 250. By branch, counted from the lowest at each wavevector, the first 6 carry 17, 35, 17, 2, 4 and 1%, and the other 78 together 24%.", "These are the 8 modes with the largest shares of the heat on this mesh of 175 wavevectors, each with its number of equivalent wavevectors, its frequency, speed and lifetime, and their joint share: branch 3 at q = (0, 0, 1/5), ×2, 16 cm⁻¹, 2.7 km/s, 3.6 ps, 12.0%; branch 2 at q = (1/5, 0, 0), ×2, 12 cm⁻¹, 1.6 km/s, 6.4 ps, 10.8%; branch 2 at q = (0, 0, 1/5), ×2, 9 cm⁻¹, 1.5 km/s, 5.9 ps, 6.2%; branch 2 at q = (1/5, 0, 1/5), ×4, 16 cm⁻¹, 1.5 km/s, 2.0 ps, 5.2%; branch 1 at q = (1/5, 0, 0), ×2, 12 cm⁻¹, 1.5 km/s, 1.8 ps, 2.8%; branch 1 at q = (1/5, 1/7, 1/5), ×8, 18 cm⁻¹, 1.4 km/s, 0.58 ps, 2.2%; branch 2 at q = (0, 1/7, 1/5), ×4, 14 cm⁻¹, 1.4 km/s, 0.98 ps, 2.1%; branch 2 at q = (0, 1/7, 0), ×2, 11 cm⁻¹, 1.4 km/s, 1.4 ps, 1.9%. The modes nearest Γ also stand for the longer waves that the mesh misses, so their shares, and those of the lowest frequencies, depend on the mesh. The four-phonon rates are sampled at random, so the lifetime and share of a mode that is scattered mostly that way can be far off.", "It would be 31% higher without four-phonon scattering, the same with one isotope of each element, and the same by relaxation times, which treat every collision as resisting the flow. Tunnelling between modes gives 96% of it, or 0.51 W/(m K), which is left out of the shares of the heat above. In grains of 100 nm, whose walls scatter every phonon, it is 0.53 W/(m K), or 100% as much. That includes 0.51 W/(m K) of tunnelling, which was calculated again with the walls' scattering added to the modes' widths. Of the heat in those grains, tunnelling aside, half is carried below 19 cm⁻¹ and nine tenths below 69, and the lowest three branches carry 68%. With tunnelling, the conductivity within such a grain is 0.57 W/(m K) along a, 0.54 along b and 0.48 along c. Tunnelling isn't calculated again for the mean values without four-phonon scattering and with one isotope of each element, but is held at 0.51 W/(m K).", "By the fitted force constants, the lowest optical mode at Γ is 28 cm⁻¹, with 65% of its kinetic energy on Cs (35% on Cs2 and 29% on Cs1), 23% on O (14% on O3) and 12% on Ru; and the lowest mode of the waves that double the cell, at q = (0, 0, 1/2), is 18 cm⁻¹, moving the atoms mostly along b, with 60% of its kinetic energy on Cs (30% on Cs2 and 30% on Cs1), 22% on Ru and 17% on O. Under 40 cm⁻¹ the fit can be off by tens of cm⁻¹, and can hide a weak instability. A mode can be low because its atoms are heavy, so these shares needn't show which atom is held most loosely.", "At 600 K its phonons are strongly damped. Heat then also shifts their frequencies, which is left out, and can change the value by a third or more.", "A separate calculation of its harmonic spectrum, by frozen waves, found no imaginary mode at its own wavevectors.", "The remaining notes are on the crystal's structure and ground state.", "Without a U, the gap in r²SCAN of a compound with moments on an open d shell can be several times too narrow.", "The ground state leaves out spin–orbit coupling, which is strong on Ru, and can change or remove the moments, and with them the order and any gap."]}, "run_times": {"this_property": ["Drawing of randomly displaced supercells: 4 s on 4 vCPUs (AMD EPYC).", "r²SCAN single point, 28 runs (spin-polarised): from 70 s (168 atoms, 2 k-points) to 4.2 min (224 atoms, 4 k-points) on 16 vCPUs (AMD EPYC), summing to 64 min.", "r²SCAN single point, 2 runs (280 atoms, 2×2×2 k-mesh, spin-polarised): 8.8 to 11 min each on 32 vCPUs (Intel Xeon).", "PBEsol+U single point, 3 runs (56 atoms, spin-polarised): from 14 s (12 k-points) to 38 s (36 k-points) on 16 vCPUs (AMD EPYC), summing to 74 s.", "PBEsol+U search for the lowest filling of the orbitals (56 atoms, 2 k-points, spin-polarised, light settings): 40 s on 4 vCPUs (AMD EPYC).", "PBEsol+U relaxation (56 atoms, 12 k-points, spin-polarised, 8 steps): 63 s on 16 vCPUs (AMD EPYC).", "PBEsol+U single point with band energies, 2 runs (56 atoms, 36 k-points, spin-polarised): 1.7 min (bands at 39 k-points) and 1.8 min (bands at 58 k-points) on 16 vCPUs (AMD EPYC).", "PBEsol+U DFPT permittivity and Born charges with their ground state (56 atoms, 24 k-points, further k-points of its own for the field's response, spin-polarised): 3.9 min on 16 vCPUs (AMD EPYC).", "phono3py and FourPhonon, phonon Boltzmann transport with three-phonon scattering and randomly sampled four-phonon processes, after a fit of force constants to given forces (28 atoms, 175 three-phonon q-points): 4.3 min on 16 vCPUs (AMD EPYC).", "Together these used 31 vCPU-hours."]}}